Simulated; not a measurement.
{"material": "YNi on GaN(10-10)", "family": "contacts to nitride semiconductors", "design": {"semiconductor": "GaN", "face": "(10-10)", "contact": "YNi"}, "name": "YNi on GaN(10-10)", "semiconductor": "GaN", "semiconductor_face": "(10-10)", "contact": "YNi", "contact_structure": "relaxed from COD 2106095", "contact_space_group": "Pnma", "spin": "none, so any magnetic order is left out", "terminating_element": null, "segregated_element": null, "method": "Periodic cells of alternating semiconductor and contact, each with two interfaces and its own orientation of the contact, which takes the strain. The learned potential PET-MAD chose each cell's endings and arrangement. Our DFT code then relaxed all but the semiconductor's middle in r²SCAN (PAW, 480 eV). A barrier joins r²SCAN's Fermi level to the bulk's HSE06 band edges through the electrostatic potential in that middle, with spin–orbit coupling in the valence edge. It and the interface energy are means of the cell's two interfaces. The interface energy is against the bulk semiconductor and the strained contact, whose strain energy is the learned potential's, at the chemical potentials given, which are in the middle of any range that is left free, and against the pure element for any added atoms. That with no reservoir has each cell at the potentials that favour it least, of those that the two crystals allow. A relaxation has settled once its forces are under 0.12 eV/Å and the next step promises under 0.03 eV, or once they are under 0.35 eV/Å and two steps have gained under 0.03 eV.", "check_against_measurements": {"summary": "This method failed its comparison with measurements on such contacts. Against published electron barriers of 13 contacts on GaN and AlN, it was 1.16 eV off (root mean square), though studies of n-type and p-type layers differ by more than that among themselves. Within one study, the difference between two contacts was 1.00 eV off, which is worse than the 0.42 eV of predicting none. AlGaN₂, BN, most compounds and interface energies are unchecked. That comparison came before the search was made to favour stoichiometric faces, and a rerun of most of its cases was still worse than predicting none. The calculated gaps of GaN and AlN are 3.15 and 5.61 eV, against a measured 3.43 (Liu et al., MRS Proceedings) and 6.02 (Physical Review B 82, 075208, 2010). So these values are this method's, and aren't known to be a real contact's.", "properties": {}}, "notes": ["every interface is clean and at 0 K; the search lets the outer 3 to 4 Å of each crystal mix, which for a reactive metal can take up most or all of the contact, as that may be only 11 Å thick", "the search is short and can miss the lowest arrangement, and the barriers have no image lowering or band bending", "the k-mesh is shifted to leave out the zone's centre, so states at a band's very edge aren't sampled; a negative barrier means that the Fermi level lies in the band, and its size is rough", "VASP supplied the band edges' small steps from the k-mesh to the true extrema, and the spin–orbit shift", "in choosing the cells, any more or less N than a stoichiometric face has was priced at whichever end of the semiconductor's range of chemical potentials favours it least"], "caution": "Some of these results are doubtful; see the notes after them.", "electron_barrier_eV": 1.12, "hole_barrier_eV": 2.03, "hse06_band_gap_eV": 3.15, "interface_energy_J_per_m2": -0.88, "interface_energy_with_no_reservoir_J_per_m2": -0.28, "values_are": "means over the cells", "cells_without_a_result": 0, "barrier_standard_error_eV": 0.27, "barrier_standard_error_is": "from the 0.27 eV by which such a contact's cells usually scatter", "chemical_potentials_against_the_elements_eV": {"Ga": -0.65, "N": -0.65, "Y": -0.39, "Ni": -0.39}, "cells": [{"contact_face": "(100)", "contact_strains_percent": [4.4, -5.3], "area_angstrom2": 66.2, "formula": "Ga59N63Ni24Y30", "electron_barrier_eV": 1.12, "hole_barrier_eV": 2.03, "interface_energy_J_per_m2": -0.88, "rough_electron_barriers_at_the_semiconductors_upper_and_lower_faces_from_the_field_in_its_middle_eV": [1.18, 1.06], "k_mesh": [6, 2, 1], "largest_force_eV_per_angstrom": 0.076, "relaxation_settled": true, "thickest_mixed_layer_angstrom": 2.9, "contact_atoms": 54, "contact_atoms_over_3.6_angstrom_from_the_semiconductors": 35, "structure_from_the_learned_potential": {"lattice_angstrom": [[0.0, 5.194, 0.0], [-12.754, 0.0, 0.0], [4.648, -0.041, 37.687]], "species": ["Ni", "Ni", "Ni", "Ni", "Ni", "Ni", "Y", "Y", "Ga", "Y", "Y", "Y", "N", "N", "Ga", "Ga", "N", "Y", "N", "Ga", "N", "Ga", "Ga", "N", "N", "Ga", "N", "Ga", "Ga", "N", "N", "Ga", "N", "N", "N", "N", "N", "Ga", "Ga", "Ga", "Ga", "Ga", "N", "Ga", "N", "Ga", "N", "Ga", "N", "Ga", "N", "Ga", "N", "Ga", "N", "Ga", "N", "Ga", "N", "Ga", "N", "Ga", "N", "Ga", "N", "Ga", "N", "Ga", "N", "Ga", "N", "Ga", "N", "Ga", "N", "Ga", "N", "Ga", "N", "Ga", "N", "Ga", "N", "Ga", "N", "Ga", "N", "Ga", "N", "Ga", "N", "Ga", "N", "Ga", "N", "Ga", "N", "Ga", "N", "Ga", "N", "Ga", "N", "Ga", "N", "N", "Ga", "Ga", "Ga", "Ga", "N", "N", "N", "N", "N", "Ga", "Ga", "N", "N", "Ga", "Ga", "N", "N", "Ga", "Ga", "Ga", "Ga", "N", "N", "N", "Ga", "N", "N", "N", "Y", "Y", "Y", "Y", "Y", "Y", "Ni", "Ni", "Ni", "Ni", "Ni", "Ni", "Y", "Y", "Y", "Y", "Y", "Y", "Ni", "Ni", "Ni", "Ni", "Ni", "Ni", "Y", "Y", "Y", "Y", "Y", "Y", "Ni", "Ni", "Ni", "Ni", "Ni", "Ni", "Y", "Y", "Y", "Y", "Y", "Y"], "cartesian_positions_angstrom": [[-2.991, 4.159, -13.84], [-11.548, 4.369, -13.669], [-7.359, 4.417, -13.672], [-9.464, 0.221, -13.218], [-5.251, 0.288, -13.068], [-0.858, 0.166, -12.878], [-5.215, 2.914, -12.341], [-0.666, 2.816, -12.167], [-3.06, 0.789, -12.238], [-9.495, 2.844, -12.16], [-11.284, 0.165, -10.617], [-7.785, 0.132, -10.614], [-11.192, 2.953, -10.489], [-8.046, 2.975, -10.377], [-1.48, 5.089, -10.244], [-4.746, 5.226, -10.233], [-4.988, 3.31, -10.221], [-3.082, 2.633, -9.367], [-9.555, 0.581, -9.267], [-12.734, 2.708, -9.23], [-3.105, 0.31, -9.229], [-9.588, 2.517, -9.216], [-6.461, 2.622, -9.216], [-6.216, 0.704, -9.168], [-0.118, 0.772, -9.154], [-9.562, 5.189, -7.43], [-9.581, 3.225, -7.426], [-6.358, 5.203, -7.365], [-0.007, 5.246, -7.349], [-12.744, 3.284, -7.378], [-6.403, 3.245, -7.381], [-3.176, 5.154, -7.299], [-3.185, 3.222, -7.239], [-7.978, 0.632, -6.466], [-11.144, 0.646, -6.459], [-4.778, 0.633, -6.425], [-1.588, 0.65, -6.411], [-7.986, 2.59, -6.452], [-11.15, 2.601, -6.447], [-4.804, 2.586, -6.419], [-1.579, 2.599, -6.399], [-4.783, -0.005, -4.584], [-4.795, 3.236, -4.59], [-1.592, 0.001, -4.576], [-1.582, 3.243, -4.581], [-11.156, 0.007, -4.606], [-11.158, 3.241, -4.616], [-7.972, 0.003, -4.609], [-7.978, 3.236, -4.619], [-6.377, 2.599, -3.682], [-6.377, 0.642, -3.682], [-3.188, 2.599, -3.682], [-3.188, 0.642, -3.682], [0.0, 2.599, -3.682], [0.0, 0.642, -3.682], [-9.565, 2.599, -3.682], [-9.565, 0.642, -3.682], [-3.188, 0.002, -1.841], [-3.188, 3.239, -1.841], [0.0, 0.002, -1.841], [0.0, 3.239, -1.841], [-9.565, 0.002, -1.841], [-9.565, 3.239, -1.841], [-6.377, 0.002, -1.841], [-6.377, 3.239, -1.841], [-4.783, 2.599, -0.92], [-4.783, 0.642, -0.92], [-1.594, 2.599, -0.92], [-1.594, 0.642, -0.92], [-11.16, 2.599, -0.92], [-11.16, 0.642, -0.92], [-7.971, 2.599, -0.92], [-7.971, 0.642, -0.92], [-1.594, 0.002, 0.92], [-1.594, 3.239, 0.92], [-11.16, 0.002, 0.92], [-11.16, 3.239, 0.92], [-7.971, 0.002, 0.92], [-7.971, 3.239, 0.92], [-4.783, 0.002, 0.92], [-4.783, 3.239, 0.92], [-3.188, 2.599, 1.841], [-3.188, 0.642, 1.841], [0.0, 2.599, 1.841], [0.0, 0.642, 1.841], [-9.565, 2.599, 1.841], [-9.565, 0.642, 1.841], [-6.377, 2.599, 1.841], [-6.377, 0.642, 1.841], [0.0, 0.002, 3.682], [0.0, 3.239, 3.682], [-9.565, 0.002, 3.682], [-9.565, 3.239, 3.682], [-6.377, 0.002, 3.682], [-6.377, 3.239, 3.682], [-3.188, 0.002, 3.682], [-3.188, 3.239, 3.682], [-1.597, 2.602, 4.594], [-1.602, 0.645, 4.604], [-11.159, 2.6, 4.57], [-11.16, 0.649, 4.593], [-7.968, 2.602, 4.594], [-7.964, 0.645, 4.604], [-4.782, 2.6, 4.612], [-4.783, 0.637, 4.623], [-11.159, 3.26, 6.382], [-1.608, 5.197, 6.434], [-11.159, 5.211, 6.428], [-7.956, 5.197, 6.434], [-4.782, 5.178, 6.455], [-7.954, 3.244, 6.433], [-1.611, 3.244, 6.433], [-4.783, 3.222, 6.467], [-0.021, 0.678, 7.329], [-9.544, 0.678, 7.329], [-12.74, 2.631, 7.309], [-9.577, 2.632, 7.31], [-3.202, 0.634, 7.413], [-6.363, 0.634, 7.415], [-3.178, 2.598, 7.403], [-6.385, 2.598, 7.404], [-12.65, 3.328, 9.092], [-9.669, 3.329, 9.093], [-0.009, 5.253, 9.151], [-9.554, 5.253, 9.15], [-3.173, 5.137, 9.205], [-6.389, 5.137, 9.206], [-3.12, 3.205, 9.231], [-6.447, 3.205, 9.232], [-11.159, 0.742, 9.992], [-11.16, 2.71, 10.148], [-7.974, 0.421, 10.321], [-1.591, 0.42, 10.318], [-4.782, 0.325, 10.523], [-4.783, 2.749, 10.575], [-8.215, 2.766, 10.585], [-1.351, 2.766, 10.582], [-2.902, 0.263, 12.156], [-11.148, 0.287, 12.12], [-6.659, 0.264, 12.157], [-11.157, 2.857, 12.798], [-2.727, 2.852, 13.194], [-6.829, 2.852, 13.194], [-9.006, 1.77, 13.531], [-0.55, 1.77, 13.53], [-4.777, 1.758, 13.736], [-4.776, 4.212, 14.874], [-9.014, 4.218, 14.647], [-0.54, 4.218, 14.646], [-2.61, 1.593, 15.724], [-6.938, 1.592, 15.722], [-11.154, 1.652, 15.572], [-2.607, 4.229, 16.767], [-6.939, 4.228, 16.763], [-11.152, 4.288, 16.678], [-4.772, 0.354, 17.299], [-9.065, 0.329, 17.196], [-0.483, 0.323, 17.197], [-4.772, 2.975, 18.316], [-9.061, 2.973, 18.266], [-0.487, 2.966, 18.277], [-2.624, 0.363, 19.276], [-6.921, 0.359, 19.271], [-11.148, 0.384, 19.259], [-2.636, 2.919, 20.337], [-6.904, 2.918, 20.328], [-11.143, 2.974, 20.304], [-4.777, 1.615, 20.814], [-8.997, 1.658, 20.783], [-0.538, 1.671, 20.805], [-4.777, 4.171, 21.863], [-8.992, 4.191, 21.955], [-0.533, 4.223, 21.933], [-2.702, 1.598, 22.842], [-6.888, 1.574, 22.828], [-11.111, 1.57, 22.694]]}, "structure_relaxed_in_r2scan": {"lattice_angstrom": [[0.0, 5.194, 0.0], [-12.754, 0.0, 0.0], [4.639, -0.081, 37.686]], "species": ["Ni", "Ni", "Ni", "Ni", "Ni", "Ni", "Y", "Y", "Ga", "Y", "Y", "Y", "N", "N", "Ga", "Ga", "N", "Y", "N", "Ga", "N", "Ga", "Ga", "N", "N", "Ga", "N", "Ga", "Ga", "N", "N", "Ga", "N", "N", "N", "N", "N", "Ga", "Ga", "Ga", "Ga", "Ga", "N", "Ga", "N", "Ga", "N", "Ga", "N", "Ga", "N", "Ga", "N", "Ga", "N", "Ga", "N", "Ga", "N", "Ga", "N", "Ga", "N", "Ga", "N", "Ga", "N", "Ga", "N", "Ga", "N", "Ga", "N", "Ga", "N", "Ga", "N", "Ga", "N", "Ga", "N", "Ga", "N", "Ga", "N", "Ga", "N", "Ga", "N", "Ga", "N", "Ga", "N", "Ga", "N", "Ga", "N", "Ga", "N", "Ga", "N", "Ga", "N", "Ga", "N", "N", "Ga", "Ga", "Ga", "Ga", "N", "N", "N", "N", "N", "Ga", "Ga", "N", "N", "Ga", "Ga", "N", "N", "Ga", "Ga", "Ga", "Ga", "N", "N", "N", "Ga", "N", "N", "N", "Y", "Y", "Y", "Y", "Y", "Y", "Ni", "Ni", "Ni", "Ni", "Ni", "Ni", "Y", "Y", "Y", "Y", "Y", "Y", "Ni", "Ni", "Ni", "Ni", "Ni", "Ni", "Y", "Y", "Y", "Y", "Y", "Y", "Ni", "Ni", "Ni", "Ni", "Ni", "Ni", "Y", "Y", "Y", "Y", "Y", "Y"], "cartesian_positions_angstrom": [[-3.005, 4.217, -13.872], [-11.525, 4.382, -13.679], [-7.381, 4.438, -13.669], [-9.473, 0.272, -13.204], [-5.266, 0.296, -12.979], [-0.82, 0.233, -12.858], [-5.233, 2.913, -12.328], [-0.688, 2.866, -12.211], [-3.045, 0.784, -12.256], [-9.504, 2.879, -12.153], [-11.278, 0.201, -10.584], [-7.776, 0.149, -10.595], [-11.165, 2.964, -10.452], [-8.043, 2.991, -10.356], [-1.464, 5.118, -10.25], [-4.758, 5.233, -10.264], [-4.985, 3.308, -10.206], [-3.086, 2.64, -9.379], [-9.542, 0.586, -9.248], [-12.743, 2.708, -9.243], [-3.101, 0.313, -9.244], [-9.586, 2.528, -9.214], [-6.46, 2.625, -9.207], [-6.215, 0.704, -9.153], [-0.106, 0.761, -9.133], [-9.56, 5.19, -7.423], [-9.578, 3.229, -7.409], [-6.358, 5.203, -7.362], [-0.007, 5.24, -7.343], [-12.745, 3.281, -7.376], [-6.403, 3.249, -7.365], [-3.179, 5.153, -7.314], [-3.189, 3.216, -7.247], [-7.975, 0.638, -6.46], [-11.143, 0.65, -6.453], [-4.774, 0.634, -6.425], [-1.594, 0.646, -6.411], [-7.986, 2.592, -6.449], [-11.154, 2.602, -6.451], [-4.806, 2.586, -6.42], [-1.58, 2.595, -6.405], [-4.783, -0.004, -4.589], [-4.793, 3.237, -4.588], [-1.594, 0.0, -4.581], [-1.584, 3.243, -4.581], [-11.156, 0.007, -4.608], [-11.158, 3.242, -4.613], [-7.972, 0.004, -4.612], [-7.978, 3.238, -4.612], [-6.377, 2.599, -3.682], [-6.377, 0.642, -3.682], [-3.188, 2.599, -3.682], [-3.188, 0.642, -3.682], [0.0, 2.599, -3.682], [0.0, 0.642, -3.682], [-9.565, 2.599, -3.682], [-9.565, 0.642, -3.682], [-3.188, 0.002, -1.841], [-3.188, 3.239, -1.841], [0.0, 0.002, -1.841], [0.0, 3.239, -1.841], [-9.565, 0.002, -1.841], [-9.565, 3.239, -1.841], [-6.377, 0.002, -1.841], [-6.377, 3.239, -1.841], [-4.783, 2.599, -0.92], [-4.783, 0.642, -0.92], [-1.594, 2.599, -0.92], [-1.594, 0.642, -0.92], [-11.16, 2.599, -0.92], [-11.16, 0.642, -0.92], [-7.971, 2.599, -0.92], [-7.971, 0.642, -0.92], [-1.594, 0.002, 0.92], [-1.594, 3.239, 0.92], [-11.16, 0.002, 0.92], [-11.16, 3.239, 0.92], [-7.971, 0.002, 0.92], [-7.971, 3.239, 0.92], [-4.783, 0.002, 0.92], [-4.783, 3.239, 0.92], [-3.188, 2.599, 1.841], [-3.188, 0.642, 1.841], [0.0, 2.599, 1.841], [0.0, 0.642, 1.841], [-9.565, 2.599, 1.841], [-9.565, 0.642, 1.841], [-6.377, 2.599, 1.841], [-6.377, 0.642, 1.841], [0.0, 0.002, 3.682], [0.0, 3.239, 3.682], [-9.565, 0.002, 3.682], [-9.565, 3.239, 3.682], [-6.377, 0.002, 3.682], [-6.377, 3.239, 3.682], [-3.188, 0.002, 3.682], [-3.188, 3.239, 3.682], [-1.596, 2.602, 4.6], [-1.601, 0.645, 4.601], [-11.159, 2.6, 4.577], [-11.159, 0.649, 4.59], [-7.969, 2.602, 4.6], [-7.964, 0.645, 4.601], [-4.783, 2.6, 4.615], [-4.783, 0.639, 4.616], [-11.159, 3.261, 6.384], [-1.605, 5.196, 6.436], [-11.159, 5.21, 6.431], [-7.959, 5.196, 6.436], [-4.782, 5.18, 6.453], [-7.96, 3.245, 6.436], [-1.604, 3.245, 6.436], [-4.782, 3.226, 6.465], [-0.018, 0.675, 7.327], [-9.546, 0.675, 7.326], [-12.735, 2.626, 7.32], [-9.582, 2.626, 7.32], [-3.2, 0.635, 7.4], [-6.364, 0.635, 7.4], [-3.177, 2.596, 7.4], [-6.387, 2.596, 7.4], [-12.641, 3.321, 9.101], [-9.674, 3.32, 9.101], [-0.0, 5.25, 9.16], [-9.561, 5.25, 9.159], [-3.175, 5.139, 9.2], [-6.388, 5.138, 9.201], [-3.116, 3.2, 9.222], [-6.446, 3.2, 9.222], [-11.158, 0.745, 9.999], [-11.158, 2.713, 10.188], [-7.967, 0.43, 10.297], [-1.595, 0.43, 10.296], [-4.781, 0.325, 10.48], [-4.78, 2.76, 10.561], [-8.211, 2.768, 10.571], [-1.351, 2.768, 10.57], [-2.908, 0.269, 12.14], [-11.151, 0.304, 12.139], [-6.651, 0.269, 12.14], [-11.156, 2.873, 12.784], [-2.745, 2.863, 13.181], [-6.81, 2.864, 13.181], [-8.975, 1.77, 13.54], [-0.58, 1.771, 13.541], [-4.777, 1.769, 13.73], [-4.776, 4.227, 14.859], [-8.993, 4.233, 14.623], [-0.561, 4.233, 14.623], [-2.61, 1.597, 15.738], [-6.939, 1.596, 15.737], [-11.155, 1.658, 15.578], [-2.622, 4.223, 16.75], [-6.92, 4.223, 16.748], [-11.153, 4.288, 16.656], [-4.772, 0.292, 17.327], [-9.065, 0.3, 17.19], [-0.486, 0.292, 17.192], [-4.772, 2.936, 18.316], [-9.055, 2.954, 18.243], [-0.492, 2.948, 18.258], [-2.614, 0.332, 19.288], [-6.932, 0.33, 19.28], [-11.146, 0.363, 19.244], [-2.638, 2.877, 20.333], [-6.9, 2.875, 20.321], [-11.145, 2.93, 20.296], [-4.775, 1.601, 20.819], [-9.007, 1.681, 20.779], [-0.535, 1.691, 20.793], [-4.781, 4.166, 21.846], [-8.995, 4.21, 21.935], [-0.54, 4.235, 21.925], [-2.71, 1.599, 22.851], [-6.889, 1.58, 22.831], [-11.115, 1.58, 22.692]]}}], "notes_on_the_results": {"notes": ["in its cell the two crystals have mixed, so the interface isn't abrupt: the barrier there is that of the mixed layer found, and not of the contact's own crystal and face, and the interface energy includes the heat of that reaction, as far as this thin cell and short search let it go", "the search could add or remove atoms at the chemical potentials given, as if from a reservoir, and the interface energy includes what that gained; had the two crystals been their only source, with pure elements left over, the same cells would give −0.28 J/m², or less if those elements reacted in turn"]}, "run_times": ["structure search with the learned potential PET-MAD, 2 runs (176 to 178 atoms): 903 to 911 s each on 16 vCPUs (AMD EPYC).", "r²SCAN relaxation in our DFT code (176 atoms): 405 s on 16 vCPUs (AMD EPYC).", "r²SCAN single point in our DFT code (176 atoms): 1,242 s on 16 vCPUs (AMD EPYC)."]}